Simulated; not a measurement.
{"series": "on bare Co(0001): WL₆ dissociates at its bond to L", "what_changes": "the ligand L", "about": "These values are gathered from the members' own records, and the series may have further members that aren't given here. A pair of members is compared in the methods that have both. The methods disagree on it if two put it in opposite orders, each by more than any stated margin, and it's otherwise too close to tell if one is within that margin. Signs are counted likewise. A percentage is null where the mean size is within the margin. Agreement between methods doesn't show that they're right.", "quantities": [{"quantity": "the reaction energy, in eV", "methods_and_checks": ["Plane-wave PAW DFT on slabs in the DFT code, with no zero-point terms. A learned potential proposed the structures, r²SCAN+rVV10 converged them, and any other method is a single point on those. This sort of step missed our check against measurements. Against 10 barriers from the gas to the dissociation of H₂, CH₄ and NH₃ on elemental metals, derived from experiments, r²SCAN+rVV10 was off by 0.34 eV on average (55% of their mean size), and too low in 9. Of 24 differences over 0.3 eV between those cases, r²SCAN+rVV10 had the right sign in 24, and was off by 0.26 eV (35%) on average. Most of the references are for a rigid face, where ours relaxes. That of H₂ on Ru is on the way in from the gas, where ours is a later saddle. No precursor was checked. The methods' agreement is therefore also counted without them."], "members": [{"member": "CO", "note": "Its own record lists a doubt.", "r²SCAN+rVV10": -3.01, "rev-vdW-DF2": -2.78, "RPBE": -0.53}, {"member": "F", "note": "Its own record lists a doubt.", "r²SCAN+rVV10": -1.27, "rev-vdW-DF2": -0.52, "RPBE": 1.15}], "agreement": {"margin": 0.03, "rev-vdW-DF2 against r²SCAN+rVV10": {"on_each_member's_sign": {"agree": 2, "disagree": 0}, "on_each_pair's_order": {"agree": 1, "disagree": 0}, "mean_difference": 0.49, "mean_absolute_difference_as_percent_of_the_mean_size": 22.9, "mean_absolute_difference_in_changes_between_members_as_percent_of_their_mean_size": 29.9}, "RPBE against r²SCAN+rVV10": {"on_each_member's_sign": {"agree": 1, "disagree": 1}, "on_each_pair's_order": {"agree": 1, "disagree": 0}, "mean_difference": 2.45, "mean_absolute_difference_as_percent_of_the_mean_size": 114.5, "mean_absolute_difference_in_changes_between_members_as_percent_of_their_mean_size": 3.4}}}]}